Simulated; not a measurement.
{"formula": "ZrTiNb14", "space_group": "Cmmm", "property": "orbital make-up of the electronic states", "method": {"name": "r²SCAN, with Löwdin's projections of the states", "program": "our DFT code", "known_error": "In our tests on 61 crystals, our DFT code and VASP agreed within 0.05 eV on a centre and 1 point on a share nine times in ten, but another choice of orbitals often changes a share by 10 to 60% of itself, and typically moves a centre by 0.1 eV, or by 0.3 for an early metal's d and 0.7 for a metal's p."}, "notes": ["Our DFT code projects the states on free atoms' orbitals, made orthogonal by Löwdin's method, and our own script averages over energy, so counts and shares are approximate.", "A shell's centre is the mean energy of the middle 80% of its filled states, over all its element's atoms, and its marks are the means around their 10% and 90% points. Its count includes its share of the bonds, so a formally empty shell has one too.", "Energies are from the Fermi level, and states are counted down to −17 eV. A shell may have gaps between its marks, so its centre is a mean and needn't be a level. Weight in a distant band can pull a mark far out, and the centre too.", "Densities of states are of both spins, and are converged to about 5%, except beside narrow peaks and in dips. Those at the Fermi level are averaged over about 0.1 eV, so beside a steep edge they take in its tail.", "The rest of the states lies in shells that aren't named, such as most elements' outer s, or in no orbital, as between the atoms. Most metals' empty p shells aren't projected on, so their neighbours' counts and shares take in part of that weight."], "structure": {"cell": {"a": 6.638, "b": 9.48, "c": 9.271}, "sites": [["Zr", "2a", 0, 0, 0], ["Ti", "2b", 0.5, 0, 0], ["Nb", "2c", 0.5, 0, 0.5], ["Nb", "2d", 0, 0, 0.5], ["Nb", "4e", 0.25, 0.25, 0], ["Nb", "4f", 0.25, 0.25, 0.5], ["Nb", "8n", 0, 0.2516, 0.247], ["Nb", "8o", 0.2528, 0, 0.2597]], "relaxed_in": "r²SCAN", "starting_structure": "a calculated one from the Alexandria database"}, "values": {"filled_shells": {"Zr 4d": {"electrons_per_atom": 3.1, "centre_eV": -1.56, "lower_mark_eV": -3.1, "upper_mark_eV": -0.3}, "Ti 3d": {"electrons_per_atom": 2.7, "centre_eV": -1.18, "lower_mark_eV": -2.7, "upper_mark_eV": -0.2}, "Nb 4d": {"electrons_per_atom": 4.3, "centre_eV": -1.63, "lower_mark_eV": -3.2, "upper_mark_eV": -0.3}}, "states_at_the_fermi_level_per_eV_per_atom": 1.48, "mean_states_per_eV_per_atom_in_ranges_from_the_fermi_level": {"−1.5 to 0 eV": 1.53, "−0.3 to 0 eV": 1.64, "0 to 0.3 eV": 1.25, "0 to 1.5 eV": 0.72}, "shares_at_the_fermi_level_percent": {"Nb 4d": 72, "Ti 3d": 7, "Zr 4d": 5, "the rest": 15}, "states_at_the_fermi_level_per_eV_per_atom_of_its_element": {"Zr 4d": 1.24, "Ti 3d": 1.76, "Nb 4d": 1.22}}, "ground_state": {"method": "r²SCAN", "program": "our DFT code", "energy_above_hull_meV_per_atom": 34, "magnetic_order": "none"}, "notes_on_the_results": {"notes": ["Within 1.5 eV of the Fermi level the density of states, per eV and atom and averaged over about 0.1 eV, is highest (1.86) at −1.45 eV. It stays above half of that from −1.68 to +0.47 eV, which reaches beyond those 1.5 eV. Within 1.5 eV of the Fermi level it is lowest (0.39) at +1.05 eV."]}, "run_times": {"this_property": ["Our DFT code, r²SCAN single point with density of states (16 atoms, 196 k-points, 1,008-point k-mesh for the density of states): 34 s on 16 vCPUs (AMD EPYC)."]}}